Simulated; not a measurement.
{"reaction": "Rh(Me-amd)(cod) + NH3 → Rh(NH2)(cod) + HMe-amd", "what": "Exchange of Me-amd in (1,5-cyclooctadiene)(N,N'-dimethylacetamidinato)rhodium with NH3, in the gas", "ligands": {"Me-amd": "N,N'-dimethylacetamidinato", "cod": "1,5-cyclooctadiene", "NH2": "amido"}, "about": "Each species is calculated as one uncharged molecule in vacuum, in its lowest form found, whatever its form in a real solid, liquid or vapour. Molecules are chosen to fill series, and some have never been made.", "series": ["Exchange of X in Rh(cod)X with NH3, in the gas"], "method": {"program": "The DFT code, in Gaussian basis sets, with all electrons and scalar relativity (X2C).", "structures": "Shapes, conformers and spins were searched with the learned potential OrbMol-v2. The lowest few of each spin were then relaxed in PBE0-D3(BJ), which also gave the harmonic vibrations. That used x2c-TZVPPall on C and H, and the energies' basis on other atoms.", "energies": "Single points on those structures, each with a search for lower electronic states, in x2c-TZVPPall (quadruple zeta from K on) with added diffuse functions, and with no counterpoise correction. Open shells are unrestricted, and so is a singlet where that lowers it. Each species has the spin that is lowest in ωB97M-V, which is the main method. ωB97M(2) is a double hybrid. Its second-order term can fail badly for a partly filled d shell, above all in the first row.", "CCSD(T)": "On restricted Hartree–Fock orbitals, in x2c-TZVPPall, plus MP2's change on going to x2c-QZVPPall with added diffuse functions. Hf to Hg instead have cc-pwCVTZ-PP and cc-pwCVQZ-PP, with core potentials. The valence is correlated, with any shells just under it, and the rest is frozen. It isn't extrapolated to a complete basis.", "thermal_terms": "An ideal gas at 1 bar, of rigid rotors with PBE0-D3(BJ)'s unscaled harmonic vibrations. The entropy of modes under about 100 cm⁻¹ is damped by Grimme's formula. Only one conformer counts, so entropies and free energies of floppy molecules are rough. All the methods share these terms, and the spin–orbit shift.", "charges_and_bond_orders": "Intrinsic charges and spin populations come from the DFT code's own form of intrinsic atomic orbitals, and bond orders are Wiberg–Mayer indices in similar orbitals.", "spin_orbit_coupling": "Its shift is that of self-consistent two-component PBE0, in a triple-zeta basis with spin–orbit core potentials on heavy atoms. A light degenerate radical has its first-order lowering instead, and a free F, Cl or Br atom has its hydride's shift plus that lowering (an atom's from the DFT code's built-in PBE atom)."}, "check_against_measurements": "This reaction counts as unchecked, as the check had too few cases like it. On 30 measured exchange enthalpies (nearly all the mean, per ligand, of replacing all of a centre's halides, methyls or hydrides with HF or water), ωB97M-V is off by a mean of 5 kJ/mol (11%), and passes the marks that were set beforehand.", "check_of_the_search": "Of 139 random reactions that were searched again, with 2.5 times the effort and other random starts, 0 of 263 species and 2 of 32 saddles came out over 4 kJ/mol lower. The largest fall in a barrier was 41 kJ/mol (13%). The reaction enthalpies moved by a mean of 0.1 kJ/mol (0.04%). That leaves out 1 whose repeat hadn't ended.", "products_less_reactants": {"enthalpy_at_298_K_kJ_per_mol": {"ωB97M-V": 138.3, "PBE0-D3(BJ)": 134.1, "r²SCAN-D4": 135.4, "ωB97M(2)": 152.3, "CCSD(T)": 149.0}, "agreement": "The 5 values agree on its sign. They span 18 kJ/mol, or 13% of ωB97M-V's.", "its_parts_kJ_per_mol": {"ωB97M-V electronic energy": 138.8, "spin–orbit shift": -0.2, "PBE0-D3(BJ) zero-point energy": 3.2, "heating to 298 K": -3.5}, "PBE0-D3(BJ)_entropy_at_298_K_J_per_mol_K": 44, "ωB97M-V_Gibbs_energy_at_1_bar_kJ_per_mol": {"298 K": 125, "500 K": 114, "700 K": 102}, "D3(BJ)_dispersion's_part_of_PBE0's_value_kJ_per_mol": 14.0}, "barrier": {"path": "One step, in the reactant's spin, in which one molecule of the co-reactant binds to the centre, and passes a hydrogen to the leaving ligand's donor atom. No other mechanism was searched, and one may be faster. Any complex of the two reactants isn't calculated here. Where a Lewis acid meets a base such as NH3 or H2O, the barrier from their complex can be higher by 100 kJ/mol or more.", "search": "It's the lowest found in 24 tries with the learned potential OrbMol-v2, refined in PBE0-D3(BJ). Only the potential's own saddle, which lies close by, was followed downhill to both sides.", "check_against_measurements": "This kind of step is unchecked, as the check had no such case. A check on 9 measured activation energies (of β-hydride elimination from alkyls of B, Al and Ga, and of the decay of SiH4, Si2H6 and GeH4) missed its marks, as only 5 gave a saddle in PBE0. With ωB97M-V added for such saddles, 9 of the same cases give one, and ωB97M-V is off by a mean of 10 kJ/mol (6.3%), and most on Si2H6, whose saddle lies under its products. Its changes between like molecules are 83% off, and too few are clear for a verdict.", "notes": ["The saddle lies below the separate reactants, which first bind to each other.", "In enthalpy the saddle lies below the separate products, so parting those takes more than this barrier."], "from_the_separate_reactants_to_the_saddle_without_tunnelling": {"enthalpy_at_298_K_kJ_per_mol": {"ωB97M-V": -1.0, "PBE0-D3(BJ)": -11.4, "r²SCAN-D4": -13.1, "ωB97M(2)": 1.3, "CCSD(T)": 1.0}, "agreement": "The 5 values leave its sign open, as at least one is within 4 kJ/mol of zero. They span 14 kJ/mol.", "its_parts_kJ_per_mol": {"ωB97M-V electronic energy": 3.7, "spin–orbit shift": 0.0, "PBE0-D3(BJ) zero-point energy": 1.7, "heating to 298 K": -6.5}, "PBE0-D3(BJ)_entropy_at_298_K_J_per_mol_K": -172, "ωB97M-V_Gibbs_energy_at_1_bar_kJ_per_mol": {"298 K": 50, "500 K": 84, "700 K": 118}, "D3(BJ)_dispersion's_part_of_PBE0's_value_kJ_per_mol": -12.5}, "saddle_in_PBE0-D3(BJ)": {"imaginary_wavenumber_cm⁻¹": 1022, "breaking": [{"bond": "N–H", "length_Å": 1.295, "order": 0.44}, {"bond": "Rh–N", "length_Å": 3.19, "order": 0.0}], "forming": [{"bond": "N–H", "length_Å": 1.258, "order": 0.44}, {"bond": "Rh–N", "length_Å": 2.072, "order": 0.47}], "moving_hydrogen's_intrinsic_charge_e": 0.29, "centre's_intrinsic_charge_e": 0.6, "atoms_Å": "Rh 0.000 0.000 0.000; C 2.161 3.715 -1.581; N 1.325 2.747 -0.934; C 0.851 2.896 0.286; C 1.200 4.126 1.080; N 0.068 1.961 0.805; C -0.567 2.229 2.073; H 2.328 3.388 -2.609; H 1.719 4.718 -1.630; H 3.150 3.811 -1.115; H 1.360 3.888 2.131; H 2.099 4.598 0.692; H 0.392 4.860 1.027; H -1.506 1.678 2.129; H -0.817 3.284 2.209; H 0.042 1.921 2.935; C 2.025 -1.744 1.294; C 1.575 -2.593 0.102; C 0.682 -1.807 -0.831; C -0.716 -1.811 -0.780; C -1.546 -2.540 0.239; C -1.011 -2.361 1.662; C -0.379 -0.999 1.851; C 0.985 -0.740 1.713; H 2.311 -2.383 2.140; H 2.923 -1.187 1.015; H 1.060 -3.494 0.440; H 2.454 -2.940 -0.446; H 1.138 -1.544 -1.783; H -1.245 -1.569 -1.699; H -1.631 -3.605 -0.014; H -2.560 -2.135 0.188; H -1.830 -2.478 2.375; H -0.290 -3.142 1.906; H -0.948 -0.317 2.473; H 1.383 0.124 2.239; N -0.117 0.897 -1.864; H 0.719 1.838 -1.557; H 0.070 0.290 -2.652; H -1.020 1.328 -2.025"}}, "rates": {"method": "Transition-state theory for this one path, with no tunnelling or recrossing, for a free precursor molecule in 100 Pa of the co-reactant. It's capped where the step or its reverse would outrun the collisions of hard spheres 5 Å across. Where the two bind by over about 90 kJ/mol, most of the precursor can be held as their complex, and reacts more slowly than this. It's the forward rate alone, in the high-pressure limit, so a small molecule at a reactor's pressure can be far slower, and a surface far faster. The rates aren't checked against measurements, and an error of 10 kJ/mol changes one 8-fold at 300 °C. The methods share their entropies, whose error can be tenfold too, and isn't in the spread.", "200 °C": {"log10_of_the_rate_per_s": {"ωB97M-V": -6.1, "PBE0-D3(BJ)": -5.6, "r²SCAN-D4": -5.7, "ωB97M(2)": -7.6, "CCSD(T)": -7.2}, "spread_across_methods_in_powers_of_ten": 2.0, "in_ωB97M-V": {"set_by": "the products' parting", "ΔH_kJ_per_mol": 138, "log10_of_the_prefactor_of_exp(−ΔH/RT)_per_s": 9.2}}, "300 °C": {"log10_of_the_rate_per_s": {"ωB97M-V": -3.3, "PBE0-D3(BJ)": -3.0, "r²SCAN-D4": -3.1, "ωB97M(2)": -4.6, "CCSD(T)": -4.3}, "spread_across_methods_in_powers_of_ten": 1.7, "in_ωB97M-V": {"set_by": "the products' parting", "ΔH_kJ_per_mol": 138, "log10_of_the_prefactor_of_exp(−ΔH/RT)_per_s": 9.2}}, "400 °C": {"log10_of_the_rate_per_s": {"ωB97M-V": -1.4, "PBE0-D3(BJ)": -1.1, "r²SCAN-D4": -1.2, "ωB97M(2)": -2.5, "CCSD(T)": -2.3}, "spread_across_methods_in_powers_of_ten": 1.4, "in_ωB97M-V": {"set_by": "the products' parting", "ΔH_kJ_per_mol": 138, "log10_of_the_prefactor_of_exp(−ΔH/RT)_per_s": 9.3}}}, "species": [{"species": "Rh(Me-amd)(cod)", "name": "(1,5-cyclooctadiene)(N,N'-dimethylacetamidinato)rhodium", "formula": "C12H21N2Rh", "spin": "singlet", "spins_tried": ["singlet", "triplet"], "starts_relaxed": {"by the learned potential": 54, "by DFT, until clearly higher": 2}, "in_PBE0-D3(BJ)": {"bonds_to_the_centre": [{"ligand": "Me-amd", "count": 1, "binds": "by 2 of its 2 possible donor atoms", "distances_Å": {"Rh–N": [2.07, 2.073]}, "sum_of_those_bonds'_orders": 0.82, "ligand's_intrinsic_charge_e": -0.37}, {"ligand": "cod", "count": 1, "binds": "by 4 of its 4 possible donor atoms", "distances_Å": {"Rh–C": [2.092, 2.097, 2.11, 2.115]}, "sum_of_those_bonds'_orders": 2.0, "ligand's_intrinsic_charge_e": -0.23}], "angles_degrees": {"N–Rh–N": [64], "N–Rh–cod": [148]}, "centre's_charge_e": {"intrinsic": 0.6, "Bader": 0.61}, "dipole_moment_D": 1.77, "highest_filled_level_eV": -5.46, "orbital_gap_eV": 5.01, "zero_point_energy_kJ_per_mol": 825.0, "entropy_at_298_K_J_per_mol_K": 537, "strongest_harmonic_infrared_bands_[cm⁻¹,km/mol]": [[1246, 104], [1575, 226], [2984, 217], [3013, 107], [3065, 106]], "atoms_Å": "Rh 0.000 0.000 0.000; C 1.023 1.890 -2.452; N 0.781 1.590 -1.072; C 0.114 2.423 -0.282; C -0.313 3.793 -0.698; N -0.165 1.865 0.889; C -1.065 2.467 1.831; H 1.596 1.077 -2.898; H 0.104 2.009 -3.043; H 1.615 2.805 -2.575; H -0.600 4.401 0.158; H 0.490 4.295 -1.238; H -1.170 3.728 -1.374; H -1.169 1.806 2.691; H -2.072 2.642 1.428; H -0.684 3.423 2.209; C 0.775 -2.397 1.584; C 1.010 -2.866 0.143; C 0.887 -1.725 -0.842; C -0.294 -1.406 -1.521; C -1.614 -2.110 -1.340; C -1.976 -2.306 0.135; C -1.428 -1.189 0.998; C -0.201 -1.255 1.668; H 0.453 -3.236 2.215; H 1.722 -2.048 2.003; H 0.310 -3.659 -0.122; H 2.006 -3.306 0.064; H 1.820 -1.387 -1.286; H -0.194 -0.872 -2.464; H -1.623 -3.069 -1.874; H -2.381 -1.492 -1.814; H -3.062 -2.345 0.240; H -1.606 -3.267 0.498; H -2.170 -0.503 1.398; H -0.074 -0.616 2.539"}}, {"species": "NH3", "name": "ammonia", "formula": "H3N", "smiles": "N", "spin": "singlet"}, {"species": "Rh(NH2)(cod)", "name": "amido(1,5-cyclooctadiene)rhodium", "formula": "C8H14NRh", "spin": "singlet", "spins_tried": ["singlet", "triplet"], "starts_relaxed": {"by the learned potential": 54, "by DFT, until clearly higher": 4}, "in_PBE0-D3(BJ)": {"bonds_to_the_centre": [{"ligand": "NH2", "count": 1, "distances_Å": {"Rh–N": 1.947}, "bond_order": 0.73, "relaxed_force_constant_N_per_m": 271, "ligand's_intrinsic_charge_e": -0.43}, {"ligand": "cod", "count": 1, "binds": "by 4 of its 4 possible donor atoms", "distances_Å": {"Rh–C": [2.034, 2.059, 2.123, 2.145]}, "sum_of_those_bonds'_orders": 2.16, "ligand's_intrinsic_charge_e": -0.2}], "angles_degrees": {"N–Rh–cod": [144]}, "centre's_charge_e": {"intrinsic": 0.63, "Bader": 0.56}, "dipole_moment_D": 1.82, "highest_filled_level_eV": -5.66, "orbital_gap_eV": 4.35, "zero_point_energy_kJ_per_mol": 546.1, "entropy_at_298_K_J_per_mol_K": 413, "strongest_harmonic_infrared_bands_[cm⁻¹,km/mol]": [[578, 49], [594, 61], [3017, 90], [3065, 73], [3102, 61]], "atoms_Å": "Rh 0.000 0.000 0.000; N -0.727 -1.490 1.021; H -0.201 -2.337 1.211; H -1.138 -1.213 1.909; C 2.021 -0.862 -1.938; C 1.608 0.500 -2.515; C 0.404 1.082 -1.808; C 0.511 1.935 -0.710; C 1.799 2.412 -0.088; C 2.751 1.256 0.222; C 1.993 -0.023 0.518; C 1.705 -1.003 -0.473; H 3.087 -1.049 -2.119; H 1.480 -1.653 -2.463; H 1.387 0.387 -3.578; H 2.439 1.206 -2.455; H -0.520 1.109 -2.379; H -0.358 2.559 -0.495; H 1.543 2.920 0.845; H 2.289 3.163 -0.719; H 3.438 1.085 -0.610; H 3.376 1.515 1.079; H 2.080 -0.389 1.538; H 1.625 -2.033 -0.133"}}, {"species": "HMe-amd", "name": "N,N'-dimethylacetamidine", "formula": "C4H10N2", "smiles": "CN=C(C)NC", "spin": "singlet"}], "run_times": ["search over shapes, conformers and spins, with the learned potential OrbMol-v2, 4 runs (4 to 36 atoms): 11 to 331 s each on 4 vCPUs (AMD EPYC).", "PBE0-D3(BJ) relaxations and vibrations, in the DFT code (36 atoms): 751 s on 16 vCPUs (AMD EPYC).", "single points in four functionals, with PBE0's charges and bond orders, in the DFT code, 2 runs (36 to 40 atoms): 477 to 574 s each on 16 vCPUs (AMD EPYC).", "PBE0-D3(BJ) relaxations and vibrations, in the DFT code, 2 runs (4 to 16 atoms): 7 to 44 s each on 4 vCPUs (AMD EPYC).", "single points in four functionals, with PBE0's charges and bond orders, in the DFT code, 2 runs (4 to 16 atoms): 15 to 51 s each on 4 vCPUs (AMD EPYC).", "PBE0-D3(BJ) relaxations and vibrations, in the DFT code (24 atoms): 799 s on 8 vCPUs (AMD EPYC).", "single points in four functionals, with PBE0's charges and bond orders, in the DFT code (24 atoms): 567 s on 8 vCPUs (AMD EPYC).", "PBE0 single points without and with spin–orbit coupling, in the DFT code, 2 runs (36 to 40 atoms): 35 to 36 s each on 16 vCPUs (AMD EPYC).", "CCSD(T) in a triple-zeta basis, and MP2 in a quadruple-zeta one, in the DFT code, 3 runs (24 to 40 atoms): 32 to 259 s each on one H200.", "PBE0 single points without and with spin–orbit coupling, in the DFT code, 2 runs (4 to 16 atoms): 3 to 6 s each on 4 vCPUs (AMD EPYC).", "CCSD(T) in a triple-zeta basis, and MP2 in a quadruple-zeta one, in the DFT code (4 atoms): 3 s on 4 vCPUs (AMD EPYC).", "PBE0 single points without and with spin–orbit coupling, in the DFT code (24 atoms): 44 s on 8 vCPUs (AMD EPYC).", "CCSD(T) in a triple-zeta basis, and MP2 in a quadruple-zeta one, in the DFT code (16 atoms): 42 s on 16 vCPUs (AMD EPYC).", "search for the saddle point, with the learned potential OrbMol-v2 (40 atoms): 1,499 s on 4 vCPUs (AMD EPYC).", "PBE0-D3(BJ) saddle search and vibrations, in the DFT code (40 atoms): 425 s on 16 vCPUs (AMD EPYC)."]}